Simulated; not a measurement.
{"material": "rutile TiO₂ with 1 Ca for Ti and 2 Ta for Ti in 16 formula units, in the lowest arrangement found, stress-free", "wanted": "its energy against competing phases", "series": ["rutile TiO₂ with 1 Ca for Ti in 16 formula units, made neutral, in the lowest arrangement found, stress-free: what makes it neutral changes", "rutile TiO₂ with 1 M for Ti and 2 Ta for Ti in 16 formula units, in the lowest arrangement found, stress-free: M changes", "rutile TiO₂ with 1 Ca for Ti and 2 M for Ti in 16 formula units, in the lowest arrangement found, stress-free: M changes", "rutile TiO₂ with n times 1 Ca for Ti and 2 Ta for Ti, in the lowest arrangement found, stress-free: the share changes"], "method": "Plane-wave PAW DFT in VASP 6.6.1 (a patched build, r10), at 0 K and without spin, in a neutral periodic cell, Ti₁₃CaTa₂O₃₂. It has a cutoff of 600 eV, mostly the GW potentials, a correction for Pulay stress, and 8 k-points, moved a quarter of a step off Γ. The learned potential PET-MAD relaxed all 27 distinct arrangements of the added and missing atoms. It then searched for distortions from 201 shaken starts, and PBEsol relaxed its lowest 6 minima and went on from the lowest. The arrangements had two searches, of which the second and longer favoured symmetric ones, and replaced the first only if PBEsol put it 3 meV per formula unit lower. As the cell repeats, its added Ca and Ta atoms form endless rows of sites under 4.7 Å apart. Each functional relaxed the atoms and the lattice itself, and went on downhill wherever a vibration at Γ was unstable, alone or with a strain, whose stiffness was taken from the learned potential. So only distortions with this cell's period were tried. Each other phase has its own search and relaxations, in a cell and on a k-mesh of its own. The α-PbO₂-type cell had no test of its vibrations in DFT. HSE06's energies are for the r²SCAN+rVV10 structures, as PBEsol's on a fine k-mesh plus the hybrid's change from it on a coarse one.", "definitions": "A formula unit is that of the undoped host, TiO₂, with its share of any added or missing atoms. Energies have no zero-point or thermal part, and no surfaces. A cell's framework is the bonds of the cations on Ti's sites, up to 1.3 times each one's mean length. The cell counts as its phase while it keeps most of the ideal framework's bonds, gains few others, and keeps roughly its shape, so it may be tilted, distorted, or rebuilt around a dopant. Coordinations are Hoppe's effective ones.", "known_errors": ["Against measurements, where the first method is judged by marks that were set beforehand.", "The enthalpy from undoped rutile to anatase, brookite and α-PbO₂-type TiO₂, in r²SCAN+rVV10, PBEsol, the LDA and HSE06: 3 changes are off by 169%, 287%, 240% and 305% of their mean size (mark 50%); the sign is right in 0, 0, 0 and 0 of 3 (mark 100%). That misses.", "Every method here puts undoped anatase, brookite and α-PbO₂-type TiO₂ below rutile, though all three are measured to lie above it.", "In four cases, finer k-meshes moved these energies by up to 1.5 meV per formula unit (6% of that difference), and HSE06's by up to 4 meV (1% of that one).", "A doped cell is one arrangement, and not an average over them. So the arrangement, and the cell's shape, can decide the sign of a change, and of a trend with the share.", "The learned potential slightly favours polar forms. Of the first 135 cells that were searched again from another seed, two ended lower, by 1 and 4 meV per formula unit. "], "the anatase phase's energy over the rutile one's, in meV per formula unit": {"r²SCAN+rVV10": 17.6, "PBEsol": -42.9, "LDA": -13.5, "HSE06": -73.7, "methods_agree_on_the_sign": "no"}, "the α-PbO₂-type phase's energy over the rutile one's, in meV per formula unit": {"r²SCAN+rVV10": -42.4, "PBEsol": -35.3, "LDA": -43.2, "HSE06": -26.5, "methods_agree_on_the_sign": "yes"}, "changes": {"from": "rutile TiO₂, stress-free", "the anatase phase's energy over the rutile one's, in meV per formula unit": {"r²SCAN+rVV10": 21.9, "PBEsol": 19.9, "LDA": 21.1, "HSE06": 17.6, "methods_agree_on_the_sign": "yes"}, "the α-PbO₂-type phase's energy over the rutile one's, in meV per formula unit": {"r²SCAN+rVV10": -15.8, "PBEsol": -12.9, "LDA": -14.7, "HSE06": -20.3, "methods_agree_on_the_sign": "yes"}}, "each_phase_in_r²SCAN+rVV10": {"rutile": {"space_group": "P1", "a_b_c_A": [4.633, 4.633, 3.003], "volume_per_formula_unit_A3": 32.23, "mean_bond_A_and_coordination": {"Ca": [2.208, 6.0], "Ti": [1.954, 5.8], "Ta": [1.979, 6.0]}, "framework's_bonds": {"ideal": 96, "lost": 0, "new": 0}, "largest_shift_from_an_ideal_site_A": 0.27, "HSE06_gap_eV": 3.4}, "anatase": {"space_group": "P1", "a_b_c_A": [3.817, 3.804, 9.757], "volume_per_formula_unit_A3": 35.41, "mean_bond_A_and_coordination": {"Ti": [1.948, 5.8], "Ca": [2.18, 5.7], "Ta": [1.962, 5.8]}, "framework's_bonds": {"ideal": 96, "lost": 0, "new": 0}, "largest_shift_from_an_ideal_site_A": 0.32, "HSE06_gap_eV": 3.65}, "α-PbO₂-type": {"space_group": "C2", "a_b_c_A": [4.601, 5.545, 4.955], "volume_per_formula_unit_A3": 31.6, "mean_bond_A_and_coordination": {"Ca": [2.229, 5.8], "Ti": [1.936, 5.4], "Ta": [1.981, 5.6]}, "framework's_bonds": {"ideal": 96, "lost": 0, "new": 0}, "largest_shift_from_an_ideal_site_A": 0.34, "HSE06_gap_eV": 4.36}}, "run_times": ["a search with the learned potential PET-MAD, 3 runs (48 atoms): 206 to 406 s each on 16 vCPUs (AMD EPYC, Intel Xeon).", "a search with the learned potential PET-MAD, 3 runs (48 atoms): 166 to 528 s each on 32 vCPUs (AMD EPYC, Intel Xeon).", "PBEsol relaxation in VASP, 26 runs (48 atoms): 101 to 1,342 s each on 32 vCPUs (AMD EPYC, Intel Xeon).", "PBEsol forces on displaced atoms in VASP, 35 runs (48 atoms): 1,163 to 4,598 s each on 32 vCPUs (AMD EPYC, Intel Xeon).", "r²SCAN+rVV10 relaxation in VASP, 5 runs (48 atoms): 472 to 1,610 s each on 32 vCPUs (AMD EPYC, Intel Xeon).", "PBEsol permittivity and Born charges by perturbation theory in VASP, 3 runs (48 atoms): 2,084 to 3,201 s each on 32 vCPUs (AMD EPYC, Intel Xeon).", "r²SCAN+rVV10 forces on displaced atoms in VASP, 20 runs (48 atoms): 742 to 2,422 s each on 32 vCPUs (AMD EPYC, Intel Xeon).", "r²SCAN+rVV10 relaxation under constant forces in VASP, 7 runs (48 atoms): 2,078 to 3,312 s each on 32 vCPUs (AMD EPYC, Intel Xeon).", "r²SCAN+rVV10 levels on a fine mesh in VASP (48 atoms): 1,390 s on 32 vCPUs (AMD EPYC).", "PBEsol relaxation under constant forces in VASP, 5 runs (48 atoms): 214 to 1,349 s each on 32 vCPUs (AMD EPYC, Intel Xeon).", "PBEsol levels on a fine mesh in VASP, 4 runs (48 atoms): 944 to 1,158 s each on 32 vCPUs (AMD EPYC, Intel Xeon).", "LDA relaxation in VASP, 5 runs (48 atoms): 243 to 1,316 s each on 32 vCPUs (AMD EPYC).", "LDA forces on displaced atoms in VASP, 10 runs (48 atoms): 491 to 2,384 s each on 32 vCPUs (AMD EPYC, Intel Xeon).", "LDA permittivity and Born charges by perturbation theory in VASP (48 atoms): 2,959 s on 32 vCPUs (AMD EPYC).", "LDA relaxation under constant forces in VASP, 3 runs (48 atoms): 576 to 1,293 s each on 32 vCPUs (AMD EPYC).", "LDA levels on a fine mesh in VASP (48 atoms): 1,126 s on 32 vCPUs (AMD EPYC).", "HSE06 single point in VASP, 3 runs (48 atoms): 3,664 to 7,594 s each on 32 vCPUs (AMD EPYC).", "dielectric-dependent hybrid single point in VASP (48 atoms): 3,261 s on 32 vCPUs (AMD EPYC)."]}